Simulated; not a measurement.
{"formula": "ZnInGaO4", "space_group": "R3m", "property": "point defect", "of": {"defect": "Pt on In's site"}, "method": {"name": "HSE06 supercell at one k-point, with the atoms relaxed from where r²SCAN left them after a search in PBEsol, and corrected for its size, with r²SCAN's changes of energy in a larger supercell of 175 atoms", "program": "VASP 6.6.1, with our DFT code for the band gap and the permittivities, and pydefect 0.10.1 for the correction", "known_error": "Twelve levels of V to Ni in five semiconductors, none an oxide or halide, lay 0.2 eV too near the valence band on average and up to 0.75; those tests had no larger supercell, no relaxation in the hybrid and no 4d or 5d guest. This method failed a later check on impurities of many sorts, though it would have passed without the cases in Ge. It missed 11 of 52 measured levels, and we allowed at most a fifth. With each missed one put at a band edge, it was off by 17% of the gap on average, and a guess of mid-gap by 24%. That leaves out 54 more, which it hadn't settled or hadn't been run for. Of the 33 in hosts other than Ge it missed 2, and was off by 9%, against that guess's 24%."}, "notes": ["Charges from +3 to −1 were calculated, in a supercell of 63 atoms whose images lie 9.9 Å apart. There, at one mean-value k-point, away from Γ, VASP relaxed 25 defect structures with PBEsol, and then, with r²SCAN, the best at each charge that the defect held. A relaxation stops, often at its first step in the second functional, once it is predicted to gain under 4 meV more in the first or 8 meV in the second, and that gain is counted. One that runs out of steps may have up to 50 meV left. The size correction (after Kumagai and Oba) uses a static permittivity of 9.4 to 13.0 by axis.", "Where Pt has a partly filled d or f shell, its levels are less sure, since its starting structures and spins come from semilocal functionals, and a hybrid too can misplace such a shell.", "Each charge's spin was chosen at a k-point that splits degenerate levels, and in PBEsol unless another came close there, so a higher one may be the true one. Only the nearest neighbours are listed, so longer bonds may be left out.", "Spin–orbit coupling is left out, though it is strong in the 5d shell of Pt, so any level or spin that involves that shell is less sure.", "The remaining notes are on the crystal's structure and ground state.", "The gap of an oxide of Zn, Cd, In or tetravalent Sn in r²SCAN is often half the real one."], "caution": "Some of these results are doubtful; see the notes after them.", "values": {"host_band_gap_eV": 3.03, "stable_charges": [1, 0], "further_charges_may_be_stable": true, "transition_levels": [{"charges": "+1/0", "above_valence_band_eV": null, "below_conduction_band_eV": null}]}, "structure": {"cell": {"a": 3.311, "c": 25.764}, "sites": [["Zn", "3a", 0, 0, 0], ["In", "3a", 0, 0, 0.2157], ["Ga", "3a", 0, 0, 0.4316], ["O", "3a", 0, 0, 0.0977], ["O", "3a", 0, 0, 0.3553], ["O", "3a", 0, 0, 0.5074], ["O", "3a", 0, 0, 0.9235]], "relaxed_in": "r²SCAN", "starting_structure": "a calculated one from the Materials Project"}, "ground_state": {"method": "r²SCAN", "program": "our DFT code", "energy_above_hull_meV_per_atom": 22, "magnetic_order": "none"}, "notes_on_the_results": {"notes": ["VASP then relaxed the perfect cell and four of the defect's structures in HSE06, on the same lattice. The perfect cell's atoms moved by up to 0.02 Å, which gained 0.02 eV, and the defect's structures were given the same moves beforehand. The valence-band top is the perfect cell's highest level, moved by r²SCAN's step from its k-point to the true top. The gap of 3.03 eV is HSE06's by our DFT code on r²SCAN's structure, plus the 0.02 eV by which relaxing widened it at the cell's k-point.", "With r²SCAN, VASP also relaxed the states that are stable or nearly so in a larger supercell, of 175 atoms whose images lie 12.8 Å apart, and corrected them likewise. That changed their energies by −0.04 eV at +1 and +0.01 eV at 0. HSE06 wasn't run in that cell, and its energies at those charges are given the same changes.", "As the Fermi level rises through the gap, the defect's charge goes from +1 to 0. (+1/0) isn't settled: at a charge of 0, the study in r²SCAN, with self-interaction taken out, traps its electron, and the hybrid binds it less than that study does, and by under 0.6 eV if at all, starting from a structure from that study. It isn't known whether the defect can turn negative.", "Counting from the valence-band top, the study from r²SCAN's energies, in HSE06's gap of 3.01 eV on r²SCAN's structure, has (+1/0) at 2.64 eV. That study's energy at a charge of 0 isn't plain r²SCAN's, whose self-interaction tends to spread a carrier. The trapped electron's energy is taken from its orbital, as calculated in the same structure without that carrier.", "At a charge of +1, it has 6 O at 2.03 Å, where In had 6 O at 2.18 Å.", "At a charge of −1 it can rearrange, but the best such structure that was found misses being stable by 0.46 eV where it comes nearest: it has 4 O at 2.06 Å, where In had 6 O at 2.18 Å (of which 2 O are now 2.73 to 2.83 Å away).", "The defect's own relaxation in HSE06 gained 0.08 eV at +3, 0.03 eV at +1 and 0.02 eV at −1. With self-interaction taken out, the study in r²SCAN traps an electron 0.37 eV from the conduction-band bottom, at a charge of 0. Methods can differ by half an eV or more on such a carrier, even on one structure.", "These further numbers aren't settled. A state at a charge of 0 isn't counted, since a carrier is bound less than in r²SCAN with its self-interaction taken out. If it is counted, then by HSE06's own states, at +3, +1, 0 and −1, (+1/0) lies 0.11 eV inside the conduction band.", "No starting structure put a second electron into the first one's distortion, so a state with two may lie lower than any here, which would deepen its level or add one.", "HSE06 often makes so wide a gap too narrow, by a few tenths of an eV or, in the widest, by over 2 eV, so levels may lie further from one edge or both than is given, and one just inside the true gap may be missed.", "The functionals r²SCAN and HSE06 agree that this defect can turn positive (a donor level), and that it is stable at a charge of +1 and 0. A level counts here however deep it is, and needn't dope the crystal. Further charges may be stable in each. No level has a value in two of them. These results aren't independent: the hybrid starts from r²SCAN's structures and spins and tries no other charge, and r²SCAN takes HSE06's band edges. The defect wasn't calculated in DD-RSH-CAM.", "Across a series of dopants on In's site in this crystal, r²SCAN, HSE06 and DD-RSH-CAM only partly agree on the trend of the levels that all three give as values. Among 10 dopants, 23 pairs of those levels have the same charges and lie at least 5% of the gap apart in some functional, and all three put 18 of these pairs in the same order. That leaves out any level that one of them doesn't settle, on which they may agree less. On whether a dopant can turn positive, negative, both or neither anywhere in the gap, they agree for 10 of the 11 whose stable charges all three give."]}, "run_times": {"this_property": ["Our DFT code, r²SCAN single point (7 atoms, 121 k-points): 4 s on 4 vCPUs (AMD EPYC).", "Our DFT code, HSE06 single point with band energies (7 atoms, 121 k-points, bands at 3 k-points): 31 s on 16 vCPUs (AMD EPYC).", "Our DFT code, r²SCAN single point with band energies (7 atoms, 432 k-points, bands at 4 k-points): 5 s on 4 vCPUs (AMD EPYC).", "Our DFT code, r²SCAN DFPT Γ-point phonons, permittivity and Born charges with their ground state (7 atoms, 256 k-points, further k-points of its own for the field's response): 15 s on 16 vCPUs (AMD EPYC).", "pydefect, finite-size charge corrections, 33 runs: 2 to 7 s each on 4 vCPUs, summing to 84 s.", "Its runs, timed or not, include those on the perfect crystal, and the semilocal search for the defect's structures."]}}